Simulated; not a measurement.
{"formula": "CaGa2I8", "space_group": "C2/m", "property": "band gap under pressure", "method": {"name": "r²SCAN+rVV10, from cells of slightly less and more volume with the shape and atoms relaxed, at 0 K", "program": "dft", "known_error": "In our tests of r²SCAN on nine mostly stiff crystals without moments, the gap's dE/d ln V was on average 1.0 eV from the measured one and its dE/dP 7 meV per GPa, though a soft crystal's error per GPa can be many times that."}, "notes": ["Its molecules, chains or layers are only weakly bound to one another, so the modulus, and any slope per GPa, is rough.", "The slopes leave out spin–orbit coupling, which can change them.", "The remaining notes are on the crystal's structure and ground state.", "The gap of a halide in r²SCAN+rVV10 is typically 25 to 35% too narrow, by our tests.", "With spin–orbit coupling a gap in r²SCAN+rVV10 is usually too narrow, so it needn't be nearer the real one than the gap without."], "caution": "Some of these results are doubtful; see the notes after them.", "structure": {"cell": {"a": 13.58, "b": 10.096, "c": 6.968, "beta": 97.17}, "sites": [["Ca", "2a", 0, 0, 0], ["Ga", "4i", 0.1998, 0, 0.6535], ["I", "4i", 0.1971, 0, 0.2828], ["I", "4i", 0.3803, 0, 0.7932], ["I", "8j", 0.1041, 0.2041, 0.7575]], "relaxed_in": "r²SCAN+rVV10", "starting_structure": "a calculated one from the Open Quantum Materials Database"}, "values": {"gap_slope_with_pressure_meV_per_GPa": -206, "gap_slope_with_log_volume_eV": 1.71, "least_direct_gap_slope_with_log_volume_eV": 1.41, "hydrostatic_bulk_modulus_GPa": 8.3}, "ground_state": {"method": "r²SCAN+rVV10", "program": "dft", "energy_above_hull_meV_per_atom": 9, "band_gap_eV": 2.54, "band_gap_with_spin_orbit_eV": 2.27, "magnetic_order": "none"}, "notes_on_the_results": {"notes": ["With 2% less and more volume (steps of 0.02 in ln V), and the shape and atoms relaxed, the pressure changes by +0.17 and −0.16 GPa, which is a bulk modulus of 8.3 GPa. Each 1% of volume changes a by −0.13%, b by 0.99% and c by 0.14%, and the angles too.", "The r²SCAN+rVV10 gap changes by −36 meV when squeezed and by +33 meV when stretched, so dE/d ln V is 1.71 eV and dE/dP is −205.9 meV per GPa.", "The least direct gap changes by −29 meV when squeezed and by +28 meV when stretched, so its dE/d ln V is 1.41 eV and its dE/dP is −170.1 meV per GPa.", "In this method a strain lowers the structure's energy, so it is mechanically unstable, and these results are for it with its symmetry kept."]}, "run_times": {"this_property": ["r²SCAN+rVV10 relaxation in a fixed cell, 9 runs (11 atoms, 90 k-points): from 13 s (1 step) to 39 s (4 steps) on 16 vCPUs, summing to 3.2 min.", "r²SCAN+rVV10 single point with band energies, 3 runs (11 atoms, 24 k-points, bands at 31 k-points): 11 to 15 s each on 16 vCPUs (Intel Xeon), summing to 39 s.", "Together these used 62 vCPU-minutes."]}}